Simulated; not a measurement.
{"formula": "ScRu2Sn", "space_group": "P4/mmm", "property": "electric field gradients and quadrupole couplings", "method": {"name": "r²SCAN", "program": "dft", "known_error": "In our tests on 74 crystals, 83 quadrupole couplings of various elements lay typically 10% from the measured ones, and within 25% four times in five, though small ones can be far off."}, "notes": ["The gradients are for atoms at rest. Vzz is the tensor's principal value of largest size. A coupling is the size of eQVzz/h, for the isotope's tabulated quadrupole moment Q (Stone, IAEA, INDC(NDS)-0833, 2021).", "Spin–orbit coupling is left out, which can move the gradients at and beside Sn. In our tests it moved some heavy elements' by next to nothing, and Bi's in Bi₂Se₃ by over half."], "caution": "Some of these results are doubtful; see the notes after them.", "values": {"sites": {"Sc": {"Vzz_1e21_V_per_m2": 0.68, "asymmetry": 0.0, "Vzz_axis": "along c", "isotope": "45Sc", "quadrupole_coupling_size_MHz": 3.64, "highest_NQR_line_MHz": 0.779}, "Ru": {"Vzz_1e21_V_per_m2": -3.58, "asymmetry": 0.0, "isotope": "101Ru", "quadrupole_coupling_size_MHz": 39.8, "highest_NQR_line_MHz": 11.9}, "Sn": {"Vzz_1e21_V_per_m2": -7.34, "asymmetry": 0.0}}}, "structure": {"cell": {"a": 3.225, "c": 6.3}, "sites": [["Sc", "1a", 0, 0, 0], ["Ru", "2h", 0.5, 0.5, 0.2576], ["Sn", "1b", 0, 0, 0.5]], "relaxed_in": "r²SCAN", "starting_structure": "a calculated one from the Open Quantum Materials Database"}, "ground_state": {"method": "r²SCAN", "program": "dft", "energy_above_hull_meV_per_atom": 90, "magnetic_order": "none"}, "notes_on_the_results": {"notes": ["At Ru and Sn, a coarser mesh of k-points may change the gradient by up to a quarter, or by 0.04 × 10²¹ V/m² where it is small.", "The remaining notes are on the crystal's structure and ground state.", "The crystal lies 90 meV per atom above another structure of this formula, one from the Materials Project in space group Fm-3m."]}, "run_times": {"this_property": ["r²SCAN single point with electric field gradients (4 atoms, 15,000 k-points): 7 s on 16 vCPUs (AMD EPYC).", "r²SCAN single point with electric field gradients (4 atoms, 5,832 k-points): 26 s on 4 vCPUs (Intel Xeon).", "Together these used 3.6 vCPU-minutes."]}}